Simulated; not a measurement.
{"formula": "In2AlN3", "space_group": "Cmc2_1", "property": "point defect", "of": {"defect": "interstitial H"}, "method": {"name": "DD-RSH-CAM supercell at one k-point, with the atoms held where r²SCAN left them after a search in PBEsol, and corrected for its size", "program": "VASP 6.6.1, with our DFT code for the band gap and the permittivities, and pydefect 0.10.1 for the correction", "known_error": "Hydrogen's levels were 0.13 eV from measured ones on average in eight semiconductors."}, "notes": ["Charges from +1 to −1 were calculated, in a supercell of 72 atoms whose images lie 10.2 Å apart. There, at one mean-value k-point, away from Γ, VASP relaxed twelve defect structures with PBEsol, and then, with r²SCAN, the best at each charge that the defect held. A relaxation stops, often at its first step in the second functional, once it is predicted to gain under 4 meV more in the first or 8 meV in the second, and that gain is counted. One that runs out of steps may have up to 50 meV left. The size correction (after Kumagai and Oba) uses a static permittivity of 10.5 to 12.1 by axis.", "Only its likeliest places were calculated, so a lower one may have been missed. Only the nearest neighbours are listed, so longer bonds may be left out.", "A shallow level's depth isn't the hybrid's own, since the model takes its mass and permittivity from the study in r²SCAN.", "The remaining notes are on the crystal's structure and ground state.", "The gap in r²SCAN is typically 20 to 30% too narrow, by our tests."], "caution": "Some of these results are doubtful; see the notes after them.", "structure": {"cell": {"a": 10.206, "b": 5.874, "c": 5.442}, "sites": [["In", "8b", 0.1619, 0.1736, 0], ["Al", "4a", 0, 0.341, 0.4976], ["N", "4a", 0, 0.3681, 0.1487], ["N", "8b", 0.1512, 0.1817, 0.601]], "relaxed_in": "r²SCAN", "starting_structure": "a calculated one from the Alexandria database"}, "values": {"host_band_gap_eV": 2.32, "stable_charges": [1, 0], "transition_levels": [{"charges": "+1/0", "above_valence_band_eV": 2.3, "below_conduction_band_eV": 0.02, "kind": "shallow donor"}]}, "ground_state": {"method": "r²SCAN", "program": "our DFT code", "energy_above_hull_meV_per_atom": 12, "magnetic_order": "none"}, "notes_on_the_results": {"notes": ["VASP then ran DD-RSH-CAM on two of the defect's structures and on the perfect cell, with the atoms held. Those are the states that were stable in r²SCAN or might become so, and the hybrid hasn't tested any other charge. The valence-band top is the perfect cell's highest level, moved by r²SCAN's step from its k-point to the true top, and the gap of 2.3 eV is DD-RSH-CAM's by our DFT code. DD-RSH-CAM's share of exact exchange falls from 100% at short range to 16% at long range, which is the inverse of the crystal's electronic permittivity, and is half way between at 0.4 Å.", "As the Fermi level rises through the gap, the defect's charge goes from +1 to 0. (+1/0) is shallow: no deeper state of its electron was found, and a hydrogen-like model with a calculated band mass of 0.17 free-electron masses binds it by roughly 0.019 eV. No negative state was found to be stable in the gap.", "Counting from the valence-band top, the study from r²SCAN's energies, in HSE06's gap of 2.1 eV, has (+1/0) shallow, about 0.019 eV from the conduction-band bottom by a hydrogen-like model.", "At a charge of +1, it has 1 N at 1.05 Å.", "In DD-RSH-CAM some of the charge is in a band at a charge of 0, so that state is left out.", "These further numbers aren't settled. A state at a charge of 0 isn't counted, since some of the charge is in a band. If it is counted, then by DD-RSH-CAM's own states, at +1 and 0, (+1/0) lies 0.61 eV inside the conduction band. The energy of so spread an electron depends on the cell. At its one k-point, the perfect crystal's lowest empty level lies 1.13 eV above the conduction-band bottom, and the electron gains up to 0.30 eV by exchange with itself."]}, "run_times": {"this_property": ["Our DFT code, r²SCAN DFPT permittivity and Born charges with their ground state (12 atoms, 144 k-points, 576-point k-mesh for the density and further k-points of its own for the field's response): 1.9 min on 16 vCPUs (AMD EPYC).", "Our DFT code, RPA@r²SCAN dielectric matrix at one q-point with its ground state (12 atoms, 4 k-points, 680 empty bands, 150 eV screening cutoff): 12 s on 16 vCPUs (AMD EPYC).", "Our DFT code, DD-RSH-CAM single point (12 atoms, 90 k-points): 27 s on 16 vCPUs (AMD EPYC).", "Our DFT code, DD-RSH-CAM's screened stand-in single point with band energies (12 atoms, 90 k-points, bands at 1 k-point): 76 s on 16 vCPUs (Intel Xeon).", "Our DFT code, r²SCAN single point (12 atoms, 72 k-points): 8 s on 4 vCPUs (Intel Xeon Platinum 8259CL).", "Our DFT code, HSE06 single point with band energies (12 atoms, 90 k-points, bands at 1 k-point): 50 s on 16 vCPUs (AMD EPYC).", "Our DFT code, r²SCAN single point with band energies (12 atoms, 150 k-points, bands at 4 k-points): 12 s on 4 vCPUs (AMD EPYC).", "Our DFT code, r²SCAN DFPT Γ-point phonons, permittivity and Born charges with their ground state (12 atoms, 144 k-points, 576-point k-mesh for the density and further k-points of its own for the field's response): 8.1 min on 4 vCPUs (Intel Xeon 6975P-C).", "pydefect, finite-size charge corrections, 13 runs: 2 s each on 4 vCPUs, summing to 26 s.", "Its runs, timed or not, include those on the perfect crystal, and the semilocal search for the defect's structures."]}}